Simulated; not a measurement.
{"step": "SiCl4* → SiCl3* + Cl*", "face": "Mo₅Si₃(110)", "about": "Part of a network of reactions for the thermal atomic layer deposition of Mo5Si3 on itself. The slab was cut from the crystal at rev-vdW-DF2's lattice (a = 9.661, c = 4.905 Å), and is 6.8 Å thick, with its lowest 39% of atoms held and Si outermost. In rev-vdW-DF2 it had the lowest surface energy of 18 endings of 3 low-index faces that aren't polar, each in its smallest cell, at chemical potentials midway between those of the film's equilibria with its two neighbouring solids. In rev-vdW-DF2's tests of this slab with Cl, CO and an adatom, a finer k-mesh than the energies' moved an energy of adsorption by up to 0.01 eV (0.7%), a wider cell (where the site was the same) by 0.010 eV (0.5%), and more held layers by 0.11 eV (5.8%), where the percentages are of those energies' mean size.", "method": "Plane-wave PAW DFT in our DFT code. rev-vdW-DF2 made the structures and vibrations, from starts that learned potentials proposed, and r²SCAN+rVV10, optB88-vdW and RPBE are single points on those structures. optB88-vdW is close kin to rev-vdW-DF2, so their agreement shows little, and RPBE has no dispersion, so it binds large fragments too weakly. A star marks what is adsorbed. Each fragment is alone in its cell on a clean face, where a film that grows is crowded and rough. Energies are electronic, with no zero-point energy unless they say so. The slab is Mo30Si24, with its lowest 21 atoms held, in a cell of 1.01 nm² by 25 Å, with a dipole correction. Its k-mesh is 2×2 shifted for structures and 3×3 for energies, which are extrapolated from a Gaussian smearing of 0.2 eV. Each energy had a search for lower electronic states. rev-vdW-DF2's also tested for a magnet, and the other methods have spin only where it found one. Wavenumbers are with the slab held still, so by the reduced mass the stretch of a bond to one of its atoms is too low, by up to about half where that atom is much the lighter. Reactants and products are each at their lowest found, and apart, from runs that aren't among those timed here. For a metal complex that any cycle doses, a whole silane, H2, O2, O3 and N2O, that is only among the forms in which it lands from the gas. Free molecules and solids were relaxed in rev-vdW-DF2 too, in cells and meshes of their own, and each method has one cutoff for them and the slab. Atoms count as bonded within 1.22 times the sum of their covalent radii plus 0.1 Å, and hollows of different stacking aren't told apart.", "search": "The learned potential PET-MAD began 18 scans and 40 guesses with the bonds half made, and refined the lowest, which it also tried at 24 other places. Another learned potential climbed from 32 copies of the lowest tops. DFT tried 1 of the lowest paths, and a lower one may exist. Moves between sites and conformers are taken to be faster than the step. One calculator jumped between all these structures, which is the likely cause of any warning on its trajectory's energy.", "known_errors": ["Against 15 barriers of small molecules on Ru, Rh, Ir and NiAl, derived from measurements (three are those of functionals that match molecular beams, one of them RPBE), the mean absolute error was 0.41 eV (46% of the mean size) in rev-vdW-DF2, 0.50 (55%) in r²SCAN+rVV10, 0.35 (39%) in optB88-vdW and 0.16 (18%) in RPBE. On average rev-vdW-DF2 put the 7 from the gas 0.56 eV (77%) too low, the 5 splittings on the surface 0.29 eV (31%) too low and the 3 recombinations 0.28 eV (22%) too high. In rev-vdW-DF2, 29 differences between them of over 0.2 eV (0.87 on average) were 58% off, and 86% had the right sign. So rev-vdW-DF2 missed our pass mark (0.2 eV and 25%, with differences under 50% off and 85% right in sign). RPBE met it. Trends between faces are barely tested. No measured case had a halogen, a precursor or a large ligand, or was on Mo or a silicide.", "A random 162 steps were searched again on PET-MAD alone, about three times as hard and from another seed. In rev-vdW-DF2 its top was over 0.1 eV lower (about 14% of a typical barrier) in 24, and that much higher in 11. Only 10 of the lower ones were converged saddles that lead to the products, and those were at most 0.5 eV lower.", "As a test of the program alone, VASP made r²SCAN+rVV10 single points on the same structures for 1099 steps of smaller fragments without spin. Its barriers differed from our DFT code's by a mean 0.004 eV (0.6% of their mean size), and by at most 0.03."], "outcome": "The top is a saddle that was converged on DFT's forces, with a negative curvature along its mode. DFT relaxations from its two sides gave the structures before and after it. Those could stop at 0.05 eV/Å, so either may be a shelf and no true minimum.", "top_above_the_reactants_eV": {"rev-vdW-DF2": 0.53, "r²SCAN+rVV10": 0.66, "optB88-vdW": 0.58, "RPBE": 0.86, "range": "0.33 eV, 50% of their mean size (0.13 eV without RPBE)"}, "top_above_the_free_molecule_eV": {"rev-vdW-DF2": 0.13, "r²SCAN+rVV10": 0.23, "optB88-vdW": 0.07, "RPBE": 1.08, "range": "1.01 eV, 268% of their mean size (0.16 eV without RPBE)", "signs": "agree"}, "reaction_energy_eV": {"rev-vdW-DF2": -1.62, "r²SCAN+rVV10": -1.55, "optB88-vdW": -1.54, "RPBE": -0.87, "range": "0.75 eV, 54% of their mean size (0.08 eV without RPBE)", "signs": "agree"}, "rates": {"about": "By transition-state theory, at kT/h over the highest in free energy of the top and the two sides, with no tunnelling, diffusion or count of equivalent paths. Where two fragments meet, a constant is per site, and is to be multiplied by both coverages. The adsorbate's atoms vibrate harmonically on a rigid slab, with imaginary modes and those under 50 cm⁻¹ raised to that, which understates the entropy of what is loosely bound.", "°C": [200, 300, 400], "forward": {"rev-vdW-DF2_zero_point_change_to_the_top_eV": -0.02, "rev-vdW-DF2_prefactor_over_the_top_at_300_°C_per_s": "1.3e+12", "log10_rate_constant_per_s": {"rev-vdW-DF2": [6.7, 7.7, 8.4], "r²SCAN+rVV10": [5.3, 6.6, 7.4], "optB88-vdW": [6.2, 7.2, 8.0], "RPBE": [3.2, 4.8, 5.9], "range": [3.5, 2.9, 2.5], "range_without_RPBE": [1.4, 1.1, 1.0]}}, "backward": {"rev-vdW-DF2_zero_point_change_to_the_top_eV": -0.01, "rev-vdW-DF2_prefactor_over_the_top_at_300_°C_per_s": "8.7e+12", "log10_rate_constant_per_s": {"rev-vdW-DF2": [-9.8, -5.8, -3.0], "r²SCAN+rVV10": [-10.5, -6.4, -3.5], "optB88-vdW": [-9.6, -5.6, -2.9], "RPBE": [-5.4, -2.2, 0.1], "range": [5.1, 4.2, 3.6], "range_without_RPBE": [0.9, 0.8, 0.6]}}, "from_the_gas": {"about": "Of an ideal gas that is trapped at every collision, and then either leaves or takes this step, on 15 sites a nm².", "collisions_per_site_and_s_at_10_Pa": [6200.0, 5600.0, 5200.0], "log10_chance_per_collision": {"rev-vdW-DF2": [-5.3, -4.9, -4.5], "r²SCAN+rVV10": [-6.4, -5.8, -5.3], "optB88-vdW": [-4.7, -4.3, -4.1], "RPBE": [-15.5, -13.3, -11.7], "range": [10.8, 9.0, 7.6], "range_without_RPBE": [1.7, 1.5, 1.2]}}}, "in_rev-vdW-DF2": {"apart": {"SiCl4*": "no bond to the slab", "Cl*": "Cl to 2 Mo", "SiCl3*": "Cl to 1 Mo; Si to 1 Mo"}, "along_the_path": {"before": {"eV_against_the_top_on_the_structures_mesh": -0.47, "parting_Si2–Cl3_Å": 2.04, "bonded": "no bond to the slab"}, "top": {"eV_against_the_top_on_the_structures_mesh": 0.0, "parting_Si2–Cl3_Å": 2.23, "bonded": "Cl to 1 Mo"}, "after": {"eV_against_the_top_on_the_structures_mesh": -1.71, "parting_Si2–Cl3_Å": 4.04, "bonded": "Si to 1 Si; Cl to 2 Mo"}}, "at_the_top": {"bonds_to_the_slab_Å": {"Cl3–Mo(s)": [2.55]}, "own_bonds_Å": {"Cl1–Si2": 2.08, "Si2–Cl3": 2.23, "Si2–Cl4": 2.06, "Si2–Cl5": 2.07}, "bader_charge_e": -0.29, "bader_charges_e": {"Cl1": -0.71, "Si2": 2.52, "Cl3": -0.68, "Cl4": -0.72, "Cl5": -0.71}, "work_function_eV": {"clean": 4.92, "with_it": 5.2}, "d_band_centre_of_the_bonded_atoms_when_clean_eV": -0.32, "largest_move_of_a_slab_atom_Å": 0.12, "wavenumbers_cm-1": "80i 23 28 52 63 84 121 138 171 196 246 270 449 499 545", "structure_Å": "Cl1 0.00 0.00 4.61; Si2 1.10 0.35 2.89; Cl3 -0.60 -0.25 1.56; Cl4 2.55 -1.12 2.98; Cl5 1.78 2.27 3.25; Mo(s) -0.16 0.24 -0.90"}}, "notes": ["SiCl4* is taken as it lands from the gas, with no full bond from its Si to the slab. A form with one may be much lower, and may be the one in which it lands on another face.", "In RPBE the reactant lies above the free molecule at this structure, so that method's rates here mean little."], "run_times": ["a search for a fragment's poses with the learned potential PET-MAD (59 atoms): 386 s on 16 vCPUs (AMD EPYC).", "a search for a step's saddles with the learned potential PET-MAD (59 atoms): 1,055 s on 16 vCPUs (AMD EPYC).", "rev-vdW-DF2 search for a saddle and its ends in our DFT code, with the learned potential PET-MAD choosing the steps (59 atoms): 246 s on 16 vCPUs (AMD EPYC).", "rev-vdW-DF2 relaxation of a slab in our DFT code (54 atoms): 20 s on 16 vCPUs (AMD EPYC).", "rev-vdW-DF2 single point on a slab in our DFT code, with a search for lower electronic states, 3 runs (54 to 59 atoms): 17 to 246 s each on 16 vCPUs (AMD EPYC, Intel Xeon).", "r²SCAN+rVV10 single point on a slab in our DFT code, with a search for lower electronic states, 2 runs (54 to 59 atoms): 51 to 287 s each on 16 vCPUs (AMD EPYC, Intel Xeon).", "optB88-vdW single point on a slab in our DFT code, with a search for lower electronic states, 2 runs (54 to 59 atoms): 41 to 84 s each on 16 vCPUs (Intel Xeon).", "RPBE single point on a slab in our DFT code, with a search for lower electronic states, 2 runs (54 to 59 atoms): 28 to 41 s each on 16 vCPUs (AMD EPYC, Intel Xeon).", "searches for saddles and their ends with a learned potential, and not DFT (59 atoms): 33 s on one shared H100.", "rev-vdW-DF2 force constants of an adsorbate by finite differences in our DFT code (59 atoms): 204 s on 16 vCPUs (AMD EPYC)."]}